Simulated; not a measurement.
{"formula": "Ag4Au4Ga", "space_group": "I4/mmm", "property": "electric field gradients and quadrupole couplings", "method": {"name": "r²SCAN", "program": "dft", "known_error": "These runs use's own PAW data, which differ from the ground state's."}, "notes": ["The gradients are for atoms at rest. Vzz is the tensor's principal value of largest size. A coupling is the size of eQVzz/h, for the isotope's tabulated quadrupole moment Q (Stone, IAEA, INDC(NDS)-0833, 2021).", "Spin–orbit coupling is left out, which can move the gradients at and beside Au. In our tests it moved some heavy elements' by next to nothing, and Bi's in Bi₂Se₃ by over half."], "caution": "Some of these results are doubtful; see the notes after them.", "structure": {"cell": {"a": 8.594, "c": 4.192}, "sites": [["Ag", "8h", 0.3352, 0.3352, 0], ["Au", "8i", 0.3275, 0, 0], ["Ga", "2a", 0, 0, 0]], "relaxed_in": "r²SCAN", "starting_structure": "a calculated one from the Alexandria database"}, "values": {"sites": {"Ag": {"Vzz_1e21_V_per_m2": -2.47, "asymmetry": 0.84}, "Au": {"Vzz_1e21_V_per_m2": -2.9, "asymmetry": 0.66, "Vzz_axis": "along c", "isotope": "197Au", "quadrupole_coupling_size_MHz": 38.4, "highest_NQR_line_MHz": 20.5}, "Ga": {"Vzz_1e21_V_per_m2": 1.61, "asymmetry": 0.0, "isotope": "69Ga", "quadrupole_coupling_size_MHz": 6.66, "highest_NQR_line_MHz": 3.33}}}, "ground_state": {"method": "r²SCAN", "program": "dft", "energy_above_hull_meV_per_atom": 48, "magnetic_order": "none"}, "notes_on_the_results": {"notes": ["By Löwdin's projections in the DFT code, Au's d orbitals hold 9.77 electrons, and dxy + dx²−y² − (dxz + dyz)/2 − dz² is −0.01, with z along the axis of Vzz. These counts move charge from anions to cations, so they compare only between sites with like neighbours, and to about 0.03 electron. A positive imbalance makes Vzz more positive, but uneven p orbitals, which aren't counted, often outweigh it.", "The gradient at Au is less sure than the known error says. Those of linear gold(I) were 11 to 38% too small, and those of square-planar gold(III) up to 1.9 mm/s off, most of all where the measured one is near zero.", "At Ag and Ga, a coarser mesh of k-points may change the gradient by up to a quarter, or by 0.04 × 10²¹ V/m² where it is small.", "Where the asymmetry is near 1, Vzz's sign and axis say little."]}, "run_times": {"this_property": ["r²SCAN single point with electric field gradients (9 atoms, 2,560 k-points): 2.9 min on 4 vCPUs (Intel Xeon).", "r²SCAN single point with electric field gradients on a coarser k-mesh as a check (9 atoms, 1,215 k-points): 20 s on 4 vCPUs (Intel Xeon).", "r²SCAN single point (9 atoms, 648 k-points): 27 s on 4 vCPUs (AMD EPYC).", "Together these used 15 vCPU-minutes."]}}